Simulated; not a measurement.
{"formula": "C15H6F3NO6S", "space_group": "P-1", "property": "relaxed structure and formation energy", "method": {"name": "r²SCAN+rVV10", "program": "dft", "known_error": "On molecular and organic crystals with hydrogen in our tests, none with a Hubbard U, it put 14 formation energies 0.1 eV per atom below their measured enthalpies, and made volumes 5% too small, on average. Its competing phases and elements may have used any of our builds. Put on one zero, their energies agreed within 0.13 meV per atom in nine of ten, but about one magnetic run in fifty ended in another state."}, "notes": ["The hull is built from a list of measured and predicted phases of these elements, in the same method. Most of those were relaxed by a learned potential and then loosely by DFT, which in a few left the potential's cell as it was.", "The cohesive energy is relative to free atoms, and not to free molecules.", "An organic compound can lie far above the hull and still keep, since its bonds change only over high barriers.", "The groups are judged by their atoms' distances, and leave out bonds to metals.", "A label such as C1 counts that element's sites, in the structure's order.", "The formation energy is relative to graphite, H₂ molecules, O₂ molecules, N₂ molecules, orthorhombic S₈ and F₂ molecules.", "Our list of phases has no other structure of this formula, so none was compared.", "In a crystal of molecules, the gap in r²SCAN+rVV10 was typically 35 to 45% narrower than by G₀W₀ in our tests."], "structure": {"cell": {"a": 6.506, "b": 9.327, "c": 12.06, "alpha": 99.89, "beta": 105.43, "gamma": 93.33}, "sites": [["C", "2i", 0.0127, 0.2118, 0.4594], ["C", "2i", 0.0016, 0.8961, 0.6458], ["C", "2i", 0.0144, 0.0859, 0.8603], ["C", "2i", 0.0467, 0.4402, 0.6475], ["C", "2i", 0.1248, 0.6681, 0.3833], ["C", "2i", 0.1386, 0.7815, 0.4762], ["C", "2i", 0.155, 0.0243, 0.1907], ["C", "2i", 0.1606, 0.119, 0.2975], ["C", "2i", 0.1666, 0.0123, 0.698], ["C", "2i", 0.1693, 0.1038, 0.8042], ["C", "2i", 0.1854, 0.3227, 0.4981], ["C", "2i", 0.2065, 0.4369, 0.5921], ["C", "2i", 0.3171, 0.669, 0.9356], ["C", "2i", 0.338, 0.2323, 0.3454], ["C", "2i", 0.3338, 0.0519, 0.6505], ["H", "2i", 0.0205, 0.1569, 0.9422], ["H", "2i", 0.248, 0.6647, 0.338], ["H", "2i", 0.2738, 0.8641, 0.4985], ["H", "2i", 0.2982, 0.1917, 0.8416], ["H", "2i", 0.3365, 0.5244, 0.6162], ["H", "2i", 0.4107, 0.1216, 0.1853], ["O", "2i", 0.051, 0.5694, 0.7285], ["O", "2i", 0.0496, 0.4249, 0.8834], ["O", "2i", 0.1045, 0.3352, 0.1164], ["O", "2i", 0.3059, 0.0376, 0.1368], ["O", "2i", 0.344, 0.3292, 0.4436], ["O", "2i", 0.4877, 0.2495, 0.3031], ["N", "2i", 0.4735, 0.0965, 0.6186], ["S", "2i", 0.0478, 0.5693, 0.8598], ["F", "2i", 0.3281, 0.8007, 0.9086], ["F", "2i", 0.3463, 0.6828, 0.0505], ["F", "2i", 0.4663, 0.5941, 0.9044]], "relaxed_in": "r²SCAN+rVV10", "before_relaxation": {"source": "a measured one from the Crystallography Open Database", "space_group": "P-1", "cell": {"a": 6.665, "b": 9.624, "c": 12.553, "alpha": 102.13, "beta": 104.97, "gamma": 94.33}, "sites": [["C", "2i", 0.0035, 0.2137, 0.4628], ["C", "2i", 0.0075, 0.8961, 0.6402], ["C", "2i", 0.0157, 0.0881, 0.847], ["C", "2i", 0.0339, 0.4407, 0.6464], ["C", "2i", 0.1326, 0.6672, 0.3851], ["C", "2i", 0.1449, 0.7798, 0.4758], ["C", "2i", 0.1462, 0.0254, 0.202], ["C", "2i", 0.1503, 0.1209, 0.3051], ["C", "2i", 0.166, 0.0144, 0.6914], ["C", "2i", 0.1656, 0.107, 0.7936], ["C", "2i", 0.1707, 0.3254, 0.5016], ["C", "2i", 0.1897, 0.4396, 0.5937], ["C", "2i", 0.3191, 0.664, 0.9208], ["C", "2i", 0.3234, 0.2372, 0.3531], ["C", "2i", 0.3307, 0.0546, 0.6449], ["H", "2i", 0.0213, 0.1505, 0.9155], ["H", "2i", 0.234, 0.6642, 0.3461], ["H", "2i", 0.2556, 0.8541, 0.4969], ["H", "2i", 0.2719, 0.1843, 0.8262], ["H", "2i", 0.3034, 0.5121, 0.6183], ["H", "2i", 0.3763, 0.1111, 0.1821], ["O", "2i", 0.0371, 0.5687, 0.7289], ["O", "2i", 0.0484, 0.4331, 0.8752], ["O", "2i", 0.0747, 0.331, 0.1091], ["O", "2i", 0.2925, 0.0387, 0.148], ["O", "2i", 0.328, 0.3333, 0.4493], ["O", "2i", 0.4681, 0.2563, 0.3131], ["N", "2i", 0.4648, 0.0986, 0.6151], ["S", "2i", 0.0551, 0.571, 0.8565], ["F", "2i", 0.3352, 0.7898, 0.8978], ["F", "2i", 0.3614, 0.677, 0.0317], ["F", "2i", 0.4494, 0.5885, 0.8807]]}}, "values": {"formation_energy_eV_per_atom": -0.477, "energy_above_hull_meV_per_atom": 316, "cohesive_energy_eV_per_atom": 5.39, "band_gap_eV": 2.92, "gap_is_direct": true, "least_direct_gap_eV": 2.92, "density_g_per_cm3": 1.85, "volume_Å3_per_atom": 10.79, "magnetic_order": "none", "covalent_groups_of_non_metals_per_formula_unit": {"C15H6F3NO6S": 1}, "dimensions_of_bonding": 0, "is_polar": false, "nearest_neighbours_Å": {"H–O": 0.99, "C–H": 1.08, "C–N": 1.16, "C–O": 1.23, "C–F": 1.33, "C–C": 1.37, "O–S": 1.42}, "neighbours": {"C1, C2, C8 and C9": "3 C at 1.40 to 1.46 Å", "C3, C5, C6, C10 and C12": "1 H at 1.08 Å and 2 C at 1.37 to 1.41 Å (C–C–C 117 to 122°)", "C4, C7 and C11": "2 C at 1.38 to 1.42 Å and 1 O at 1.32 to 1.41 Å", "C13": "3 F at 1.33 Å and 1 S at 1.85 Å", "C14": "2 O at 1.23 and 1.35 Å and 1 C at 1.44 Å", "C15": "1 N at 1.16 Å and 1 C at 1.42 Å (N–C–C 174°)", "H1, H2, H3, H4 and H5": "1 C at 1.08 Å", "H6": "1 O at 0.99 Å, facing 1 O at 1.63 Å (O–H···O 149°)", "O1": "1 C at 1.41 Å and 1 S at 1.59 Å (C–O–S 123°)", "O2 and O3": "1 S at 1.42 Å", "O4": "1 H at 0.99 Å and 1 C at 1.32 Å", "O5": "2 C at 1.35 and 1.37 Å (122° apart)", "O6": "1 C at 1.23 Å", "N": "1 C at 1.16 Å", "S": "3 O (2 at 1.42 and 1 at 1.59 Å) and 1 C at 1.85 Å", "F1, F2 and F3": "1 C at 1.33 Å"}, "lowest_mixture_of_other_formulas": [{"formula": "C", "share_of_atoms": 0.375}, {"formula": "CO2", "space_group": "Pa-3", "share_of_atoms": 0.281, "formation_energy_eV_per_atom": -1.384, "structure_is_from": "the Materials Project"}, {"formula": "NH4(HF)3F", "space_group": "R3c", "share_of_atoms": 0.188, "formation_energy_eV_per_atom": -1.365, "structure_is_from": "the Materials Project"}, {"formula": "NH4HF2", "space_group": "Pmna", "share_of_atoms": 0.125, "formation_energy_eV_per_atom": -1.183, "structure_is_from": "the Materials Project"}, {"formula": "S", "share_of_atoms": 0.031}], "energy_above_that_mixture_meV_per_atom": 316}, "measured": ["Measured at an unlisted temperature: a = 6.665 Å, b = 9.624 Å, c = 12.553 Å, α = 102.13°, β = 104.97° and γ = 94.33° (Organic & Biomolecular Chemistry, 2022; COD 7158826). The relaxed volume is 8.3% smaller. In the measured cell, the relaxed fractional coordinates put the farthest atom 0.33 Å from its measured place."], "notes_on_the_results": {"notes": ["DFT reaches this structure both by itself and after a learned potential has taken the relaxation's first steps. No distortion of lower symmetry was looked for, except any that an order of spins or orbitals brings, so the crystal may be unstable against one.", "Its volume ends 8% smaller than in the measured structure from which it began. The calculation leaves out thermal and zero-point expansion.", "The strongest bonds, judged by their lengths, form separate C₁₅H₆O₆NSF₃ groups, and the shortest contact between those is H–O at 2.26 Å. Between atoms other than H it is O–F at 2.92 Å.", "No moments survive from a start with parallel spins.", "The band gap is direct, at the zone-boundary point k = (0, 0.5, −0.5). The valence bands are as high at Γ, to within 0.01 eV. The conduction bands are as low at a point near k = (0.05, 0.4, 0.35), to within 0.01 eV. Here k is in the reciprocal axes of the conventional cell."]}, "run_times": {"relaxation_and_ground_state": ["The learned potential PET-MAD, first guess at the structure, which DFT may not use (64 atoms): 41 s on 4 vCPUs (AMD EPYC).", "r²SCAN+rVV10 single point, 2 runs (64 atoms, spin-polarised): 26 s (16 k-points) and 29 s (18 k-points) on 16 vCPUs (Intel Xeon).", "r²SCAN+rVV10 relaxation, 4 runs (64 atoms): from 10 s (16 k-points, 2 steps) to 72 s (18 k-points, 16 steps) on 16 vCPUs, summing to 3.0 min.", "r²SCAN+rVV10 single point with band energies, 3 runs (64 atoms, 16 k-points): from 26 s (bands at 15 k-points) to 55 s (bands at 86 k-points) on 16 vCPUs (Intel Xeon), summing to 2.1 min.", "Together these used 98 vCPU-minutes."]}}